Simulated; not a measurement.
{"material": "amorphous SiTiO₄ on monolayer WS₂", "family": "amorphous insulators on monolayer channels", "design": {"channel": "WS2", "host": "Si", "guest": "Ti", "share": 0.5, "nitrogen": 0}, "what": "one cell of amorphous SiTiO₄", "formula": "Ti18O72Si18", "method": "Quenched from the melt with the learned potential PET-MAD, which also gave the vibrations, and relaxed with its cell in r²SCAN (our DFT code). The gap with vibrations is from one snapshot, so its difference from the gap at rest is noisy. A gap is at Γ. It passes over one filled level for every 20 anions, and up to as many empty ones that are spread over fewer than ten atoms. The optical permittivity is from r²SCAN in VASP.", "check_against_measurements": {"summary": "This method failed its check, against 20 barriers for holes by photoemission on MoS₂ and WS₂ of one or more layers. A change of insulator was 1.31 eV off (root mean square), where 0.5 was allowed and predicting no change gives 1.28. The values were 1.0 eV off, and the worst, one each of TiO₂ and ZnO, 2.5 eV. Three changes of channel on silica were 0.95 eV off, against 0.57. Six conduction edges by internal photoemission were from 0.4 eV too low to 1.4 eV too high. These figures are from before hydrogen was tethered to the anions in the melt. The channel's gap, which the barrier for electrons subtracts, is unchecked, as are the density, the permittivity and the bonds.", "properties": {}}, "caveats": ["By our own rule, a cell is partly crystallised if its cations' strongest Bragg peak is over half a perfect crystal's. Glassy ones have 0.15 to 0.4 of it, and some lie between.", "The hybrid's gaps of these glasses can miss those of real films by about 2 eV either way. Silica's is 9.9 eV against a measured 8.9 (Afanas'ev and Stesmans, 2000)."], "quench_ps": 13.8, "partly_crystallised": false, "density_g_cm3": 2.256, "optical_permittivity_zz": 2.708, "gap_ev": {"r2scan": 4.262, "hse06": 5.479, "dielectric_dependent_pbe0": 7.51, "dielectric_dependent_pbe0_with_vibrations": 7.221}, "cations": {"Si": {"anions_around": 4.0, "median_bond_angstrom": 1.626}, "Ti": {"anions_around": 4.278, "median_bond_angstrom": 1.817}}, "largest_force_left_ev_angstrom": 0.063, "structure_from_learned_potential": {"lattice_angstrom": [[12.212, 0.0, 0.0], [0.0, 12.212, 0.0], [0.0, 0.0, 12.212]], "sites_fractional": [["Si", 0.5392, 0.172, 0.4263], ["O", 0.7638, 0.7257, 0.9046], ["O", 0.8576, 0.7673, 0.6569], ["Si", 0.9369, 0.321, 0.8003], ["O", 0.8857, 0.0289, 0.3451], ["O", 0.0194, 0.2494, 0.2388], ["O", 0.9311, 0.5568, 0.2876], ["Ti", 0.3378, 0.6664, 0.5058], ["O", 0.5815, 0.29, 0.4699], ["O", 0.1347, 0.4259, 0.3082], ["O", 0.4844, 0.0958, 0.5196], ["O", 0.2352, 0.4246, 0.9219], ["O", 0.2647, 0.2254, 0.5378], ["O", 0.8437, 0.3879, 0.1577], ["Ti", 0.6669, 0.211, 0.0814], ["Si", 0.1885, 0.3158, 0.8592], ["Ti", 0.0396, 0.6611, 0.912], ["O", 0.8628, 0.2091, 0.7978], ["Si", 0.6552, 0.855, 0.1326], ["Ti", 0.4276, 0.2623, 0.2111], ["O", 0.4564, 0.2548, 0.8891], ["Si", 0.3671, 0.1773, 0.9533], ["Ti", 0.808, 0.8973, 0.6045], ["O", 0.05, 0.8858, 0.3934], ["O", 0.612, 0.1024, 0.999], ["O", 0.6034, 0.1445, 0.7659], ["O", 0.6148, 0.3529, 0.7703], ["Ti", 0.0406, 0.5164, 0.3769], ["O", 0.855, 0.4114, 0.8541], ["O", 0.8151, 0.2818, 0.3662], ["O", 0.1682, 0.3497, 0.1179], ["O", 0.0761, 0.0947, 0.4393], ["Si", 0.1962, 0.7515, 0.7128], ["Si", 0.6019, 0.6472, 0.2679], ["O", 0.5585, 0.8978, 0.0519], ["Ti", 0.5476, 0.9865, 0.9341], ["O", 0.9631, 0.3616, 0.6765], ["O", 0.9615, 0.7698, 0.9802], ["O", 0.4813, 0.5972, 0.2558], ["Ti", 0.1191, 0.7817, 0.4748], ["Si", 0.8352, 0.7455, 0.0139], ["O", 0.3779, 0.9362, 0.6101], ["Si", 0.5254, 0.2541, 0.7745], ["Ti", 0.7528, 0.1351, 0.7265], ["Ti", 0.3429, 0.9717, 0.7505], ["Ti", 0.7309, 0.2846, 0.4871], ["O", 0.0543, 0.3097, 0.8624], ["Si", 0.8663, 0.6428, 0.7019], ["O", 0.2452, 0.8651, 0.764], ["O", 0.9868, 0.4212, 0.4749], ["Ti", 0.7067, 0.41, 0.8745], ["Ti", 0.7383, 0.9983, 0.3509], ["Si", 0.3056, 0.2289, 0.6651], ["O", 0.6923, 0.5509, 0.2548], ["Ti", 0.8238, 0.5314, 0.1903], ["O", 0.2897, 0.107, 0.7161], ["O", 0.7871, 0.1651, 0.158], ["O", 0.449, 0.1755, 0.3303], ["O", 0.6573, 0.9203, 0.8533], ["O", 0.4729, 0.9031, 0.7978], ["O", 0.9445, 0.6229, 0.8072], ["O", 0.266, 0.7836, 0.4514], ["O", 0.8358, 0.6311, 0.0823], ["O", 0.3017, 0.0238, 0.4249], ["O", 0.1522, 0.6942, 0.824], ["O", 0.7615, 0.1796, 0.5881], ["O", 0.6477, 0.5412, 0.9156], ["O", 0.2249, 0.2262, 0.2946], ["O", 0.6257, 0.7112, 0.3824], ["O", 0.2746, 0.6669, 0.644], ["Ti", 0.8717, 0.263, 0.2321], ["O", 0.9131, 0.5668, 0.6053], ["O", 0.5774, 0.7186, 0.8038], ["O", 0.6722, 0.9382, 0.2351], ["O", 0.0867, 0.565, 0.0173], ["O", 0.6564, 0.1168, 0.388], ["O", 0.1033, 0.7883, 0.6231], ["O", 0.3962, 0.051, 0.9136], ["O", 0.6938, 0.3198, 0.9859], ["O", 0.289, 0.5504, 0.1614], ["O", 0.4904, 0.9024, 0.4299], ["O", 0.7935, 0.9955, 0.7122], ["O", 0.2426, 0.2093, 0.9188], ["O", 0.7271, 0.8999, 0.4647], ["O", 0.6174, 0.735, 0.1707], ["O", 0.6343, 0.8476, 0.64], ["Si", 0.5892, 0.8455, 0.7661], ["Si", 0.6799, 0.6457, 0.8426], ["O", 0.393, 0.3978, 0.2592], ["O", 0.7439, 0.5995, 0.7345], ["O", 0.5696, 0.2717, 0.1745], ["O", 0.9258, 0.9648, 0.5437], ["Si", 0.9855, 0.9969, 0.429], ["O", 0.7846, 0.403, 0.5572], ["Si", 0.41, 0.9879, 0.494], ["Si", 0.1361, 0.3111, 0.2405], ["Ti", 0.2163, 0.1444, 0.4233], ["Si", 0.9108, 0.4367, 0.5814], ["O", 0.476, 0.7053, 0.5373], ["O", 0.3263, 0.5643, 0.392], ["O", 0.7767, 0.8444, 0.0789], ["O", 0.0895, 0.644, 0.4341], ["Si", 0.3683, 0.5288, 0.2688], ["O", 0.3782, 0.1979, 0.0841], ["O", 0.229, 0.3144, 0.7322], ["Ti", 0.5795, 0.8013, 0.4906], ["Ti", 0.2017, 0.4803, 0.0574], ["O", 0.4343, 0.2638, 0.6777]]}, "structure_after_r2scan": {"lattice_angstrom": [[12.141, 0.062, -0.344], [0.062, 12.547, -0.226], [-0.344, -0.226, 12.188]], "sites_fractional": [["Si", 0.5377, 0.1664, 0.4192], ["O", 0.7664, 0.7205, 0.9099], ["O", 0.8577, 0.7679, 0.6607], ["Si", 0.9328, 0.3271, 0.8018], ["O", 0.8771, 0.0087, 0.3454], ["O", 0.0133, 0.2613, 0.2402], ["O", 0.9462, 0.5616, 0.2979], ["Ti", 0.3374, 0.6674, 0.5119], ["O", 0.5793, 0.2831, 0.4648], ["O", 0.1432, 0.4204, 0.3236], ["O", 0.4841, 0.0969, 0.511], ["O", 0.2394, 0.417, 0.9288], ["O", 0.2478, 0.2196, 0.5348], ["O", 0.837, 0.3992, 0.1625], ["Ti", 0.6647, 0.217, 0.0722], ["Si", 0.1881, 0.3132, 0.8596], ["Ti", 0.0475, 0.6699, 0.9141], ["O", 0.8625, 0.2163, 0.7947], ["Si", 0.6523, 0.8441, 0.1338], ["Ti", 0.4414, 0.2659, 0.2068], ["O", 0.458, 0.2502, 0.8803], ["Si", 0.3728, 0.1772, 0.9447], ["Ti", 0.8112, 0.8973, 0.6096], ["O", 0.0415, 0.8684, 0.3963], ["O", 0.6114, 0.1011, 0.9962], ["O", 0.6065, 0.1519, 0.753], ["O", 0.6056, 0.3558, 0.7661], ["Ti", 0.0505, 0.5099, 0.3923], ["O", 0.8496, 0.4124, 0.859], ["O", 0.8086, 0.2751, 0.3608], ["O", 0.1595, 0.3545, 0.1239], ["O", 0.0695, 0.0775, 0.4347], ["Si", 0.2011, 0.7595, 0.7191], ["Si", 0.6025, 0.649, 0.2673], ["O", 0.5602, 0.892, 0.0469], ["Ti", 0.5515, 0.9814, 0.9344], ["O", 0.9554, 0.3708, 0.6817], ["O", 0.9648, 0.7667, 0.9921], ["O", 0.4873, 0.5882, 0.2531], ["Ti", 0.1193, 0.7729, 0.4804], ["Si", 0.8398, 0.74, 0.0227], ["O", 0.3795, 0.9473, 0.6061], ["Si", 0.5227, 0.2544, 0.7663], ["Ti", 0.7547, 0.1389, 0.7185], ["Ti", 0.3451, 0.9792, 0.7475], ["Ti", 0.7302, 0.2816, 0.482], ["O", 0.0538, 0.3128, 0.8644], ["Si", 0.8653, 0.646, 0.7008], ["O", 0.2503, 0.875, 0.7638], ["O", 0.9847, 0.4201, 0.4801], ["Ti", 0.7002, 0.4125, 0.8739], ["Ti", 0.731, 0.9878, 0.3578], ["Si", 0.2956, 0.2264, 0.6624], ["O", 0.7033, 0.5637, 0.2627], ["Ti", 0.8316, 0.5398, 0.1993], ["O", 0.2858, 0.1096, 0.7134], ["O", 0.7949, 0.1778, 0.1368], ["O", 0.4494, 0.1716, 0.3159], ["O", 0.6639, 0.9195, 0.8569], ["O", 0.4772, 0.9057, 0.7937], ["O", 0.9494, 0.6278, 0.8069], ["O", 0.2652, 0.7824, 0.4582], ["O", 0.8429, 0.63, 0.0892], ["O", 0.2977, 0.0245, 0.4158], ["O", 0.1575, 0.7108, 0.8303], ["O", 0.7666, 0.1803, 0.5816], ["O", 0.6451, 0.5454, 0.9045], ["O", 0.2151, 0.2198, 0.2948], ["O", 0.6208, 0.7177, 0.3822], ["O", 0.2819, 0.6774, 0.653], ["Ti", 0.8661, 0.2747, 0.2284], ["O", 0.9069, 0.568, 0.6035], ["O", 0.5793, 0.7233, 0.7993], ["O", 0.6633, 0.9251, 0.2402], ["O", 0.0912, 0.5679, 0.0108], ["O", 0.6541, 0.1103, 0.3852], ["O", 0.1035, 0.7905, 0.6265], ["O", 0.3998, 0.0524, 0.9061], ["O", 0.6816, 0.3258, 0.9822], ["O", 0.2878, 0.5451, 0.166], ["O", 0.485, 0.9028, 0.4283], ["O", 0.7939, 0.0006, 0.7124], ["O", 0.2446, 0.2081, 0.9143], ["O", 0.7226, 0.8981, 0.4725], ["O", 0.6092, 0.7292, 0.1668], ["O", 0.6359, 0.8489, 0.6418], ["Si", 0.5928, 0.8461, 0.7655], ["Si", 0.6805, 0.6469, 0.8381], ["O", 0.3983, 0.396, 0.2612], ["O", 0.7437, 0.6052, 0.73], ["O", 0.5847, 0.2751, 0.1814], ["O", 0.9272, 0.958, 0.5475], ["Si", 0.9812, 0.9803, 0.4309], ["O", 0.78, 0.4033, 0.5498], ["Si", 0.4076, 0.9913, 0.4894], ["Si", 0.1348, 0.3129, 0.2446], ["Ti", 0.2039, 0.1368, 0.4165], ["Si", 0.9059, 0.4398, 0.5811], ["O", 0.475, 0.7136, 0.5399], ["O", 0.337, 0.5664, 0.3932], ["O", 0.7766, 0.833, 0.0909], ["O", 0.1109, 0.6292, 0.4577], ["Si", 0.3748, 0.5245, 0.2721], ["O", 0.3915, 0.2032, 0.0757], ["O", 0.2225, 0.3116, 0.7323], ["Ti", 0.5753, 0.8051, 0.4916], ["Ti", 0.1983, 0.4764, 0.0597], ["O", 0.425, 0.2618, 0.67]]}, "run_times": ["r²SCAN and HSE06 on the channel in our DFT code, 2 runs (3 to 12 atoms): 22 to 28 s each on 16 vCPUs (AMD EPYC, Intel Xeon).", "melt, quench and vibrations of the glass with PET-MAD, 6 runs (108 atoms): 1,523 to 1,794 s each on 4 vCPUs (AMD EPYC).", "r²SCAN relaxation of the glass in our DFT code, 6 runs (108 atoms): 120 to 545 s each on 16 vCPUs (AMD EPYC, Intel Xeon).", "levels of the glass in our DFT code, once with HSE06 and twice with dielectric-dependent PBE0, 6 runs (108 atoms): 301 to 599 s each on 16 vCPUs (AMD EPYC, Intel Xeon).", "melt and quench of the film with PET-MAD, 16 runs (132 atoms): 2,053 to 3,005 s each on 4 vCPUs (AMD EPYC).", "relaxation of the sheet on the film with PET-MAD and D3, 16 runs (168 atoms): 246 to 609 s each on 4 vCPUs (AMD EPYC, Intel Xeon).", "r²SCAN+rVV10 relaxation of the stack in our DFT code, 16 runs (168 atoms): 70 to 184 s each on 16 vCPUs (AMD EPYC, Intel Xeon)."]}